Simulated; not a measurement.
{"formula": "GdY3S6", "space_group": "P2_1/m", "property": "Mössbauer parameters", "of": {"nucleus": "155Gd"}, "method": {"name": "r²SCAN", "program": "dft", "known_error": "In our tests its isomer shifts missed 17 measured ones by 0.02 mm/s on average, of a range of 0.7."}, "notes": ["The parameters are for atoms at rest. Velocities are for the γ ray of 86.5 keV. The coupling is eQVzz, for the ground level's tabulated quadrupole moment Q of +1270 mb (Stone, IAEA, INDC(NDS)-0833, 2021).", "The isomer shift is against a source in SmPd₃, from the density at the nucleus by a straight line that is fitted to the measured shifts of 17 sites. Thirteen of those sites are in closely related silicides, and none is in an oxide. In our tests on three metals, Vzz was 0.4 to 1.6 times the measured one.", "Spin–orbit coupling is left out, which can move the gradients at and beside Gd. In our tests it moved some heavy elements' by next to nothing, and Bi's in Bi₂Se₃ by over half.", "The gradients are those of the magnetic state, whose order, uneven filling of the orbitals or slight distortion can give a site a gradient or an asymmetry that the structure's symmetry forbids.", "Where the asymmetry is near 1, the signs and Vzz's axis say little.", "The remaining notes are on the crystal's structure and ground state.", "The gap in r²SCAN is typically 20 to 30% too narrow, by our tests.", "r²SCAN can choose the wrong magnetic order, or give one to a crystal that really has none."], "caution": "The crystal's structure or ground state is in some doubt; see the notes after the results.", "values": {"sites": {"Gd": {"isomer_shift_mm_per_s": 0.61, "quadrupole_coupling_mm_per_s": -1.64, "Vzz_1e21_V_per_m2": -3.73, "asymmetry": 0.88, "Vzz_axis": "towards a neighbouring S"}}}, "structure": {"cell": {"a": 11.037, "b": 3.96, "c": 11.304, "beta": 108.68}, "sites": [["Gd", "2e", 0.0455, 0.25, 0.1911], ["Y", "2e", 0.1611, 0.25, 0.5845], ["Y", "2e", 0.4348, 0.25, 0.3317], ["Y", "2e", 0.682, 0.25, 0.0031], ["S", "2e", 0.112, 0.25, 0.9622], ["S", "2e", 0.3975, 0.25, 0.5623], ["S", "2e", 0.4771, 0.25, 0.1124], ["S", "2e", 0.7428, 0.25, 0.7756], ["S", "2e", 0.8081, 0.25, 0.2509], ["S", "2e", 0.9183, 0.25, 0.5972]], "relaxed_in": "r²SCAN", "starting_structure": "a guess, made by putting other elements into another crystal's structure, and relaxing or resizing it with learned potentials"}, "ground_state": {"method": "r²SCAN", "program": "dft", "energy_above_hull_meV_per_atom": 3, "magnetic_order": "ferromagnetic", "kind_of_order_is_decided_in_this_method": false}, "notes_on_the_results": {"notes": ["No hyperfine field is given, since in our tests at Eu and Gd its contact part was 3 to 8 times the whole measured field.", "The remaining notes are on the crystal's structure and ground state.", "The magnetic order is undecided, since the lowest states are too close to rank with confidence."]}, "run_times": {"this_property": ["r²SCAN single point with electric field gradients (20 atoms, 100 k-points, spin-polarised): 62 s on 16 vCPUs (Intel Xeon)."]}}